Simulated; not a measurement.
{"formula": "Zr3Co2", "space_group": "C2/m", "property": "plasma frequency and Fermi velocity", "method": {"name": "r²SCAN", "program": "The DFT code and BoltzTraP2 26.3.1", "known_error": "In our tests on 28 metals, its plasma frequencies missed the measured ones by 13% in the median and were mostly too high, most of all in the magnets Fe and FeSn, at 1.7 and 2.6 times the measured."}, "notes": ["BoltzTraP2 interpolated the bands from 2378 irreducible k-points. The sums over the Fermi surface are at 300 K, without spin–orbit coupling. The plasma frequency is Drude's, unscreened. All electrons are taken to have one mean free path λ, which isn't calculated. Correlations that make electrons heavier are left out.", "These are the figures of the magnetic order that is given, and can change much with that order.", "The remaining notes are on the crystal's structure and ground state.", "r²SCAN puts the magnetic metals Cr, Fe and Co too low in energy beside many of their compounds, so one that has been made can seem unstable, most of all where that element is among its competing phases.", "r²SCAN can give a metal moments that are too large, or that the real one lacks, and can choose the wrong order."], "caution": "The crystal's structure or ground state is in some doubt; see the notes after the results.", "values": {"plasma_frequency_eV": 2.44, "rms_fermi_velocity_1e5_m_per_s": 2.42, "resistivity_times_mean_free_path_1e-16_ohm_m2": 21.4, "lowest_plasma_frequency_eV": 1.97, "highest_plasma_frequency_eV": 2.97, "resistivity_times_mean_free_path_along_best_axis_1e-16_ohm_m2": 15.5, "resistivity_times_mean_free_path_along_worst_axis_1e-16_ohm_m2": 31.5, "spin_polarisation_of_current_percent": 12}, "structure": {"cell": {"a": 12.945, "b": 3.217, "c": 9.011, "beta": 106.92}, "sites": [["Zr", "4i", 0.0953, 0, 0.1689], ["Zr", "4i", 0.3526, 0, 0.1209], ["Zr", "4i", 0.3662, 0, 0.4973], ["Co", "4i", 0.029, 0, 0.6573], ["Co", "4i", 0.247, 0, 0.7329]], "relaxed_in": "r²SCAN", "starting_structure": "a calculated one, made by putting other elements into a structure from the Materials Project or the Crystallography Open Database and relaxing it with the learned potential PET-OMat"}, "ground_state": {"method": "r²SCAN", "program": "dft", "energy_above_hull_meV_per_atom": 63, "magnetic_order": "ferrimagnetic", "kind_of_order_is_decided_in_this_method": false}, "notes_on_the_results": {"notes": ["The plasma frequency is 2.97 eV along b, 2.29 at 3° from a and 1.97 at 3° from the normal to the ab plane, with a root mean square of 2.44.", "The resistivity times λ is 15.5 × 10⁻¹⁶ Ω m² along b, 22.7 at 3° from a and 31.5 at 3° from the normal to the ab plane, with a harmonic mean of 21.4.", "The mean plasma frequency is 1.83 eV for the majority spin and 1.62 eV for the minority spin, which add in squares. In these sums the two spins have 0.40 and 0.30 states per eV and atom, with root-mean-square velocities of 2.39 and 2.45 × 10⁵ m/s. With one relaxation time, the current's spin polarisation is 12%, in favour of the majority spin.", "The remaining notes are on the crystal's structure and ground state.", "The magnetic order is undecided, since the lowest states are too close to rank with confidence."]}, "run_times": {"this_property": ["r²SCAN single point with band energies, 11 runs (10 atoms, 640 k-points, spin-polarised): from 46 s (bands at 111 k-points) to 67 s (bands at 320 k-points) on 16 vCPUs (AMD EPYC), summing to 10 min.", "BoltzTraP2, band interpolation and Boltzmann transport, 4 runs (10 atoms): from 7 s (14 bands, 111 irreducible k-points) to 41 s (15 bands, 2,378 irreducible k-points) on 4 vCPUs (AMD EPYC), summing to 64 s.", "Together these used 2.8 vCPU-hours."]}}